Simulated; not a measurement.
{"property": "adsorption energy", "adsorbate": "H2O", "adsorbate_name": "water", "adsorbate_formula": "H2O", "surface": "bare Ru(10-10)", "series": ["Adsorption of the hydrides of C, N, O and F on bare Ru(10-10), changing the element", "Adsorption of water and the alcohols, ROH, on bare Ru(10-10), changing the group R", "Adsorption of oxidants on bare Ru(10-10), changing the oxidant"], "definition": "The energy of the slab with one adsorbate, less those of the relaxed clean slab and the free adsorbate, so that a negative one means binding. It has no zero-point, thermal or spin–orbit term.", "method": "Plane-wave PAW DFT, with a dipole correction and Gaussian smearing of 0.2 eV, extrapolated to none. r²SCAN+rVV10 relaxed the slabs at a cutoff of 570 eV with a Γ-centred 3×3 mesh. rev-vdW-DF2, vdW-DF2 and RPBE each relaxed the lowest structure and its references again, with no search of its own (so a looser form may be lower in it) and with the slab scaled to its own lattice, at 510 eV (570 for vdW-DF2). The free adsorbate is in a box, at Γ with 0.01 eV of smearing. The DFT code's cutoffs are the middle of a smooth edge, and its single points have its search for lower electronic states. The slab's runs have no spin, though r²SCAN+rVV10 would lower the clean one's free energy at this smearing by 0.22 eV by making it magnetic, which is probably an artefact.", "slab": "The slab was cut from the bulk crystal, with 8 atomic layers. The lowest 4 are held at the bulk's places. Its cell has 64 Ru, and one adsorbate on one side, which is 1.09 per nm².", "search": "The learned potential PET-MAD with D3 and another learned potential proposed poses from 208 starts and 24 further moves. DFT took a few steps in 10 trials, and went on to relax 4. The search was for the whole molecule, and didn't look for its reactions, whose products may lie much lower. Starts were put in contact, so a barrier may lie between the gas and a structure here.", "known_errors": "Against 16 measured energies of NH₃ and small organic molecules on Cu, Ag, Au and Pt, r²SCAN+rVV10 failed our check. It missed them by 0.22 eV on average (31% of their mean), always binding too strongly, and changes between like cases by 0.22 eV (42%). The other methods' errors in the energies were 11% in rev-vdW-DF2, 34% in vdW-DF2 and 55% in RPBE (4 cases). Against the RPA on its own structures, on Cu, Ru, Mo and TiN, r²SCAN+rVV10 bound molecules more strongly by 0.42 eV on average (44%, in 38 cases), and atoms and radicals by 0.45 eV (12%, in 17). rev-vdW-DF2 did so by 21% and 13%. In 70 random cases, two searches that were at least as thorough as this one differed by over 0.05 eV in five (by up to 1.2 eV, or about 50%), and in a sixth only one of them found a minimum with the molecule whole. So a lower structure is missed in a few per cent or more. In 25 cases, 1.3 to 2 times the area moved the energy by 0.02 eV on average (1%), and 0.19 at most. On ten metallic faces two more held layers moved CO's and O's energies by 0.06 eV on average (2%), and by 0.13 at most.", "adsorption_energy_eV": {"r²SCAN+rVV10": -0.85, "rev-vdW-DF2": -0.71, "vdW-DF2": -0.53, "RPBE": -0.34}, "agreement": "The 4 functionals agree on the sign. They span 0.51 eV, or 60% of r²SCAN+rVV10's value.", "log10_of_the_desorption_rate_per_s": {"about": "Only an estimate, which takes the binding energy for the barrier. Its prefactor of 1e15 per second is assumed, and could be off by two or three powers of ten. Each 0.1 eV of error in the energy is about another, and r²SCAN+rVV10 mostly binds too strongly, so the true rate is probably higher, and may lie outside the range. A reaction may come first.", "150 °C": {"r²SCAN+rVV10": 5, "range_over_the_functionals": [5, 11]}, "300 °C": {"r²SCAN+rVV10": 8, "range_over_the_functionals": [8, 12]}}, "in_r²SCAN+rVV10": {"geometry": {"about": "A bond here is a distance within 0.4 Å of the sum of two covalent radii, or 0.3 Å with H.", "binding": "Its O is bonded to 1 Ru of the surface.", "bonds_to_the_surface": {"adsorbate O (which had bonds to 2 H) to surface Ru": {"ang": [2.25], "bond_index_ICOBI": [0.22]}}, "height_of_its_lowest_O_over_the_outermost_Ru_ang": 2.26, "its_most_changed_bonds_free_and_adsorbed_ang": {"O–H": [[0.96, 0.967], [0.96, 0.967]]}, "angles_free_and_adsorbed_deg": {"at its bonded O": [[104.4], [106.4]]}, "largest_move_in_the_slab_but_for_H_ang": {"Ru": 0.02}, "shortest_distance_to_its_periodic_images_ang": 8.79}, "parts_of_the_energy_eV": {"straining_the_slab": 0.01, "straining_the_adsorbate": 0.01, "joining_the_two_in_those_shapes": -0.87}, "rVV10's_term_within_the_whole_eV": -0.15, "bader_charges_e": {"net_on_the_adsorbate's_atoms": 0.06, "at_its_closest_bonds_before_and_after": {"adsorbate O (which had bonds to 2 H)": [-1.14, -1.16], "surface Ru": [-0.06, 0.1]}}, "dipole_of_the_free_adsorbate_debye": 1.84, "work_function_clean_and_covered_eV": [4.83, 4.16], "d_band_centre_of_the_clean_site_from_the_fermi_level_eV": {"Ru": -1.62}, "vibrations": {"about": "Harmonic and unscaled. The slab is fixed but for atoms bonded to the adsorbate (unless 6.5 or more times as heavy as their partner), so some modes are partly the slab's. The zero-point change is with all of it fixed. The adsorbed list has only modes with over 12% of their kinetic energy on the adsorbate. Modes against the surface are rough, and those under 100 cm⁻¹ aren't listed.", "free_per_cm": [3914, 3808, 1639], "adsorbed_per_cm": [3794, 3692, 1590, 551, 482, 303, 162, 151, 133], "change_of_zero_point_energy_on_adsorption_eV": 0.08}, "other_relaxed_structures": [{"binding": "Its O is bonded to 2 Ru of the surface.", "closest_bonds": ["adsorbate O (which had bonds to 2 H) to surface Ru, 2.40 Å", "adsorbate O (which had bonds to 2 H) to surface Ru, 2.46 Å"], "energy_from_the_same_zero_eV": -0.73}], "structure": {"about": "In Å, from the slab's nearest atom, with z along the outward normal.", "cell_ang": [[10.788, 0.0, 0.0], [-5.394, 8.504, 0.0], [0.0, 0.0, 25.0]], "adsorbate": ["O 0.04 0.01 2.25", "H 0.58 -0.75 2.49", "H 0.56 0.79 2.48"], "nearest_atoms_of_the_slab": ["Ru 0.00 0.00 0.00", "Ru 2.72 0.00 -0.03", "Ru 1.35 2.13 -0.69", "Ru 1.35 -2.13 -0.69", "Ru -2.71 0.00 -0.02", "Ru -1.35 2.13 -0.69", "Ru -1.35 -2.13 -0.69", "Ru 0.00 4.25 -0.02", "Ru 0.00 -4.25 -0.02", "Ru 1.35 0.00 -2.23"]}}, "as_the_other_functionals_relaxed_it": {"rev-vdW-DF2": {"lattice_longer_by_percent": 0.5, "bond_from_its_O_to_Ru_ang": 2.26}, "vdW-DF2": {"lattice_longer_by_percent": 3.6, "bond_from_its_O_to_Ru_ang": 2.38}, "RPBE": {"lattice_longer_by_percent": 1.4, "bond_from_its_O_to_Ru_ang": 2.37}}, "orbital_levels_from_the_vacuum_eV": {"about": "An empty level within 1.2 eV of the vacuum is left out.", "r²SCAN+rVV10": {"free_adsorbate": {"highest_filled": -7.59}}}, "runs_below": "They are those on the slab with its adsorbate, and any that ran out of memory. The references' had like inputs, and are left out with their warnings. The first steps were stopped after six on purpose, which the DFT code can call a failure.", "run_times": ["relaxations with a learned potential, and not DFT (67 atoms): 10 s on one shared H100.", "search for poses with the learned potential PET-MAD-S 1.6.0 and D3 (67 atoms): 873 s on 16 vCPUs (AMD EPYC).", "r²SCAN+rVV10 first steps from several poses in the DFT code, 3 runs (67 atoms): 751 to 1,810 s each on 8 vCPUs (AMD EPYC).", "r²SCAN+rVV10 relaxation, 2 runs (67 atoms): 158 to 161 s each on 8 vCPUs (AMD EPYC).", "r²SCAN+rVV10 forces at displaced structures, for vibrations, in the DFT code (67 atoms): 2,746 s on 8 vCPUs (Intel Xeon).", "r²SCAN+rVV10 single point, 4 runs (67 atoms): 414 to 801 s each on 8 vCPUs (AMD EPYC).", "rev-vdW-DF2 relaxation (67 atoms): 449 s on 8 vCPUs (AMD EPYC).", "rev-vdW-DF2 single point (67 atoms): 82 s on 8 vCPUs (AMD EPYC).", "vdW-DF2 relaxation (67 atoms): 494 s on 8 vCPUs (AMD EPYC).", "vdW-DF2 single point (67 atoms): 152 s on 8 vCPUs (AMD EPYC).", "RPBE relaxation (67 atoms): 392 s on 8 vCPUs (Intel Xeon).", "RPBE single point (67 atoms): 95 s on 8 vCPUs (AMD EPYC)."]}